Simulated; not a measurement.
{"formula": "Ti2AuGa", "space_group": "P4/mmm", "property": "magnetic ordering temperature, exchange couplings and magnons", "method": {"name": "r²SCAN linear response, with a classical Monte Carlo", "program": "The DFT code and UppASD 6.0.2"}, "notes": ["The spins are turned slightly, with all the electrons free to relax, and the energy is mapped on E = −Σ J e·e over pairs of unit vectors, so a positive J favours parallel spins.", "The model leaves out anisotropy, which can hold a collinear order against a small gain.", "The Curie–Weiss temperature is much rougher than an ordering temperature, and can have the wrong sign where couplings compete.", "A coupling's neighbours are the number of such pairs that an atom of its first site has, on average.", "The values leave out spin–orbit coupling.", "The remaining notes are on the crystal's structure and ground state.", "r²SCAN can give a metal moments that are too large, or that the real one lacks, and can choose the wrong order."], "caution": "Some of these results are doubtful; see the notes after them.", "structure": {"cell": {"a": 2.887, "c": 7.811}, "sites": [["Ti", "2g", 0, 0, 0.2566], ["Au", "1c", 0.5, 0.5, 0], ["Ga", "1d", 0.5, 0.5, 0.5]], "relaxed_in": "r²SCAN", "starting_structure": "a calculated one from the Alexandria database"}, "values": {"neel_temperature_K": null, "mean_field_temperature_K": null, "curie_weiss_temperature_K": 164, "model_keeps_the_order": false, "magnon_bandwidth_meV": null, "mean_spins_with_what_they_induce_μB": {"Ti": 0.87}, "chief_couplings": [{"pair": "Ti–Ti", "distance_Å": 2.89, "neighbours": 4, "spins": "parallel", "J_meV": 16.2}, {"pair": "Ti–Ti", "distance_Å": 3.8, "neighbours": 1, "spins": "parallel", "J_meV": 3.3}, {"pair": "Ti–Ti", "distance_Å": 4.01, "neighbours": 1, "spins": "opposed", "J_meV": 1.4}, {"pair": "Ti–Ti", "distance_Å": 4.08, "neighbours": 4, "spins": "parallel", "J_meV": -3.7}, {"pair": "Ti–Ti", "distance_Å": 4.77, "neighbours": 4, "spins": "parallel", "J_meV": 3.2}, {"pair": "Ti–Ti", "distance_Å": 4.94, "neighbours": 4, "spins": "opposed", "J_meV": -3.6}, {"pair": "Ti–Ti", "distance_Å": 5.72, "neighbours": 4, "spins": "opposed", "J_meV": 2.8}, {"pair": "Ti–Ti", "distance_Å": 5.77, "neighbours": 4, "spins": "parallel", "J_meV": -5.1}, {"pair": "Ti–Ti", "distance_Å": 8.66, "neighbours": 4, "spins": "parallel", "J_meV": -4.0}]}, "ground_state": {"method": "r²SCAN", "program": "dft", "energy_above_hull_meV_per_atom": 20, "magnetic_order": "antiferromagnetic", "kind_of_order_is_decided_in_this_method": false}, "notes_on_the_results": {"notes": ["In this calculation it is a metal.", "All of one atom's couplings add up to: Ti +49.3 meV. In such a sum each counts as positive where it favours this order. The model fades them out between 12 and 24 Å, and each sum is of the faded ones, though the chief couplings are given whole. In the model, parallel spins lie 3.4 meV per spin above this order, with the structure held.", "Cooled in UppASD, the model ends in a spiral or canted state, 2.9 meV per spin below this order. That gain is 10.5% of the cooled state's energy. In that state the Ti–Ti pairs at 5.77 Å that are parallel in this order have a mean cosine of 0.00, and the Ti–Ti pairs at 8.66 Å that are parallel in this order have a mean cosine of −0.71.", "In a classical Monte Carlo (UppASD) the cooled state orders at 96 K, against 213 K in mean field. Since that state isn't the collinear order that was calculated, neither of its temperatures is given as a value. Couplings from small turns may not hold so far from the calculated order, so they suggest only that turning some spins would lower it. Moments this small change their size as they turn, which the model leaves out, so the temperatures may be wrong by a factor of two or more.", "The response is on a k-mesh of 648 points, with a smearing of 0.1 eV.", "A metal's distant couplings converge slowly. In our test on 142 metals of up to 16 atoms, by the force theorem, a k-mesh 1.5 times as fine, with the couplings faded out by 36 Å, changed the mean-field temperature by a median 1%. It changed those stiffnesses and magnon speeds that we would give as values by a median 3%, and one in ten by over 14%, and it reversed the order's stability against small turns in 9 of the metals.", "The remaining notes are on the crystal's structure and ground state.", "The magnetic order is undecided, since the lowest states are too close to rank with confidence."]}, "run_times": {"this_property": ["r²SCAN single point (8 atoms, 128 k-points, spin-polarised, light settings): 13 s on 4 vCPUs (AMD EPYC).", "r²SCAN single point with exchange couplings (8 atoms, 648 k-points, spin-polarised): 20 min on 8 vCPUs (Intel Xeon).", "UppASD, classical Heisenberg Monte Carlo temperature scan with the model's ground state (4 spins and 3,536 couplings per cell, supercells of some thousands of spins): 16 min on 4 vCPUs (AMD EPYC).", "Together these used 3.7 vCPU-hours."]}}